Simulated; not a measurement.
{"material": "amorphous Nb₀.₉Sc₀.₁O₂.₄ on GaN", "family": "amorphous insulators on GaN and silicon carbide", "design": {"channel": "GaN", "host": "Nb", "guest": "Sc", "share": 0.1, "nitrogen": 0}, "what": "one cell of amorphous Nb₀.₉Sc₀.₁O₂.₄", "formula": "Nb27Sc3O72", "method": "Quenched from the melt with the learned potential PET-MAD, which also gave the vibrations, and relaxed with its cell in r²SCAN (our DFT code). The gap with vibrations is from one snapshot, so its difference from the gap at rest is noisy. A gap is at Γ. It passes over one filled level for every 20 anions, and up to as many empty ones that are spread over fewer than ten atoms. The number of empty levels that are passed over is 0 in r²SCAN, 0 in HSE06, and in dielectric-dependent PBE0 0 at rest and 1 in the snapshot. So those four gaps may not all end on the same level. With no empty level passed over in each, and the same filled ones, the gaps would be 3.41, 4.44, 5.06 and 4.44 eV. Our DFT code is version 0.2.0, and VASP is version 6.6.1, in our patched build r10. PET-MAD gives forces in two ways, as the gradient of its energy and by a quicker direct prediction, which needn't agree with it. This cell was quenched with the gradient, and the glasses in the method's own check against measurements with the direct forces. The optical permittivity is from r²SCAN in VASP.", "check_against_measurements": {"summary": "Barriers for holes were compared with 18 photoemission values from three groups, mostly of simple oxides on GaN. A change of insulator within one group's values was 0.63 eV off, against 1.03 eV for predicting no change, but among the metal oxides alone it was hardly better than predicting no change. Barriers for electrons failed the same check (1.6 eV off, no better than no change), and oxynitrides, the interface's own dipole and the other properties are unchecked.", "properties": {"barrier for holes": {"bar": "missed, with an error in a change of 0.63 eV, where 0.5 was allowed and predicting no change gives 1.03", "least_change_taken_as_resolved": "0.65 eV"}}, "failed": {"barrier for electrons": "an error in a change of 1.63 eV, against a bar of 0.50 and 1.60 for predicting no change"}}, "known_limit": "Against 12 measured cases on GaN and SiC, ten of this method's conduction edges were within about 0.8 eV, as often high as low. MgO's was about 3 eV too low, and that of an oxide of Al and Ti 1.5 eV too high. So a change in the barrier for electrons between insulators was no better than predicting none.", "caveats": ["By our own rule, a cell is partly crystallised if its cations' strongest Bragg peak is over half a perfect crystal's. Glassy ones have 0.15 to 0.4 of it, and some lie between.", "The hybrid's gaps of these glasses can miss those of real films by about 2 eV either way. Silica's is 9.9 eV against a measured 8.9 (Afanas'ev and Stesmans, 2000), and MgO's barriers on GaN are 2.3 eV for holes and 0.1 for electrons, against a measured 1.2 and 2.8 (Supardan and colleagues, 2019)."], "quench_ps": 14.4, "partly_crystallised": false, "density_g_cm3": 3.969, "optical_permittivity_zz": 4.263, "gap_ev": {"r2scan": 3.414, "hse06": 4.437, "dielectric_dependent_pbe0": 5.06, "dielectric_dependent_pbe0_with_vibrations": 4.696}, "cations": {"Nb": {"anions_around": 5.37, "median_bond_angstrom": 1.948}, "Sc": {"anions_around": 6.333, "median_bond_angstrom": 2.125}}, "largest_force_left_ev_angstrom": 0.045, "structure_from_learned_potential": {"lattice_angstrom": [[11.755, 0.0, 0.0], [0.0, 11.755, 0.0], [0.0, 0.0, 11.755]], "sites_fractional": [["Nb", 0.0888, 0.8553, 0.1226], ["O", 0.4434, 0.5054, 0.2433], ["Nb", 0.5037, 0.9902, 0.7485], ["O", 0.5565, 0.3964, 0.7442], ["Sc", 0.74, 0.1794, 0.1587], ["O", 0.7565, 0.3303, 0.2819], ["O", 0.9843, 0.9309, 0.0086], ["Nb", 0.3633, 0.8804, 0.2325], ["O", 0.5757, 0.6915, 0.0559], ["O", 0.6134, 0.573, 0.5872], ["O", 0.4208, 0.7276, 0.2363], ["Nb", 0.9499, 0.0586, 0.3482], ["O", 0.1421, 0.7061, 0.5352], ["O", 0.0355, 0.0178, 0.6211], ["O", 0.3654, 0.7397, 0.4566], ["Nb", 0.4474, 0.3681, 0.14], ["Sc", 0.7497, 0.2556, 0.4438], ["Nb", 0.6667, 0.7135, 0.5131], ["Nb", 0.0813, 0.8614, 0.5712], ["Nb", 0.9961, 0.6169, 0.0364], ["O", 0.9946, 0.6404, 0.3546], ["O", 0.7781, 0.3204, 0.0568], ["O", 0.6046, 0.3339, 0.5019], ["O", 0.0469, 0.4688, 0.5442], ["O", 0.9484, 0.7356, 0.1472], ["O", 0.5588, 0.2275, 0.1453], ["O", 0.788, 0.7058, 0.4243], ["O", 0.1216, 0.0415, 0.8479], ["O", 0.2953, 0.1887, 0.4566], ["Nb", 0.7501, 0.446, 0.1671], ["O", 0.9916, 0.8752, 0.4481], ["O", 0.6033, 0.8612, 0.48], ["Nb", 0.6441, 0.7857, 0.9461], ["Nb", 0.1539, 0.3365, 0.0454], ["O", 0.024, 0.2756, 0.6751], ["O", 0.8513, 0.886, 0.8087], ["O", 0.0035, 0.788, 0.6884], ["Nb", 0.2496, 0.0686, 0.9453], ["Nb", 0.5936, 0.6783, 0.2205], ["O", 0.1299, 0.7216, 0.0465], ["Nb", 0.6466, 0.9707, 0.3505], ["O", 0.0977, 0.1201, 0.3526], ["O", 0.7079, 0.2543, 0.8481], ["Nb", 0.3493, 0.1877, 0.6096], ["O", 0.949, 0.6639, 0.8974], ["O", 0.997, 0.9189, 0.2424], ["O", 0.4449, 0.9287, 0.1064], ["O", 0.7532, 0.7542, 0.6453], ["O", 0.5597, 0.0974, 0.9344], ["Nb", 0.8658, 0.7186, 0.7534], ["O", 0.2075, 0.2347, 0.9346], ["O", 0.4622, 0.1693, 0.7487], ["O", 0.3723, 0.2837, 0.2557], ["O", 0.2113, 0.8343, 0.2374], ["O", 0.1558, 0.2715, 0.1894], ["Nb", 0.9322, 0.4127, 0.6559], ["O", 0.4595, 0.8462, 0.6611], ["O", 0.7425, 0.8937, 0.0089], ["O", 0.309, 0.4012, 0.0727], ["Nb", 0.5546, 0.2688, 0.8452], ["Nb", 0.0575, 0.1273, 0.7278], ["O", 0.6531, 0.1118, 0.4119], ["O", 0.8013, 0.9405, 0.3502], ["O", 0.8859, 0.1321, 0.2298], ["O", 0.0978, 0.4882, 0.0241], ["O", 0.4147, 0.5085, 0.4929], ["O", 0.7304, 0.5936, 0.2373], ["O", 0.7313, 0.6913, 0.8584], ["Nb", 0.2472, 0.1806, 0.3023], ["O", 0.7999, 0.1163, 0.0079], ["Nb", 0.3964, 0.881, 0.5222], ["Nb", 0.8627, 0.9812, 0.9313], ["O", 0.2185, 0.1641, 0.6892], ["Nb", 0.8622, 0.2634, 0.9246], ["O", 0.8963, 0.5727, 0.69], ["Nb", 0.1014, 0.5849, 0.4476], ["O", 0.3545, 0.0024, 0.8567], ["O", 0.3604, 0.139, 0.0571], ["O", 0.4481, 0.9354, 0.3614], ["Nb", 0.5303, 0.4337, 0.5892], ["O", 0.2397, 0.9109, 0.551], ["O", 0.5404, 0.8643, 0.8634], ["Sc", 0.8996, 0.7832, 0.3099], ["O", 0.9187, 0.1256, 0.8308], ["O", 0.6489, 0.8154, 0.2453], ["O", 0.8792, 0.1426, 0.46], ["O", 0.5594, 0.6468, 0.3838], ["O", 0.4878, 0.3321, 0.9688], ["O", 0.2299, 0.5561, 0.354], ["O", 0.8223, 0.3627, 0.5649], ["Nb", 0.5066, 0.0855, 0.0787], ["O", 0.6026, 0.4525, 0.1183], ["O", 0.3878, 0.3379, 0.615], ["Nb", 0.3894, 0.595, 0.3672], ["O", 0.6312, 0.0348, 0.1946], ["O", 0.999, 0.2806, 0.004], ["O", 0.8779, 0.5184, 0.0915], ["O", 0.1962, 0.9652, 0.055], ["O", 0.4323, 0.0424, 0.5874], ["O", 0.6434, 0.0186, 0.7189], ["O", 0.2996, 0.0478, 0.2524], ["O", 0.892, 0.3778, 0.8149]]}, "structure_after_r2scan": {"lattice_angstrom": [[11.739, -0.224, 0.162], [-0.224, 11.397, 0.037], [0.162, 0.037, 11.876]], "sites_fractional": [["Nb", 0.082, 0.8562, 0.1275], ["O", 0.4403, 0.5241, 0.2285], ["Nb", 0.5087, 0.9959, 0.7503], ["O", 0.5634, 0.4031, 0.7402], ["Sc", 0.7338, 0.1738, 0.1799], ["O", 0.7762, 0.3405, 0.3003], ["O", 0.9793, 0.9443, 0.0237], ["Nb", 0.3569, 0.881, 0.2322], ["O", 0.5601, 0.6864, 0.0562], ["O", 0.6, 0.5786, 0.5861], ["O", 0.4177, 0.7324, 0.2457], ["Nb", 0.9459, 0.0491, 0.3537], ["O", 0.1281, 0.7106, 0.5153], ["O", 0.0363, 0.0224, 0.634], ["O", 0.3687, 0.7308, 0.466], ["Nb", 0.4556, 0.373, 0.1391], ["Sc", 0.7488, 0.2445, 0.4502], ["Nb", 0.6675, 0.7162, 0.5169], ["Nb", 0.0824, 0.8679, 0.5686], ["Nb", 0.0116, 0.6175, 0.022], ["O", 0.9838, 0.6391, 0.3332], ["O", 0.7735, 0.3278, 0.0716], ["O", 0.5972, 0.3161, 0.5086], ["O", 0.0246, 0.4692, 0.53], ["O", 0.9456, 0.7342, 0.1248], ["O", 0.5594, 0.227, 0.1462], ["O", 0.7865, 0.6898, 0.4282], ["O", 0.1161, 0.0421, 0.8581], ["O", 0.2972, 0.1978, 0.4604], ["Nb", 0.7781, 0.45, 0.1816], ["O", 0.991, 0.8986, 0.4568], ["O", 0.5964, 0.8599, 0.4754], ["Nb", 0.635, 0.78, 0.9459], ["Nb", 0.1644, 0.34, 0.0443], ["O", 0.0337, 0.2841, 0.6817], ["O", 0.8593, 0.8854, 0.8186], ["O", 0.0015, 0.7861, 0.6843], ["Nb", 0.2497, 0.0699, 0.9454], ["Nb", 0.587, 0.6443, 0.2146], ["O", 0.137, 0.7271, 0.0384], ["Nb", 0.641, 0.9514, 0.3281], ["O", 0.0963, 0.1194, 0.3551], ["O", 0.7138, 0.264, 0.8529], ["Nb", 0.3517, 0.1891, 0.6105], ["O", 0.948, 0.6557, 0.8903], ["O", 0.9872, 0.9022, 0.2489], ["O", 0.4315, 0.9289, 0.0993], ["O", 0.7534, 0.7626, 0.6435], ["O", 0.5586, 0.0982, 0.9227], ["Nb", 0.8607, 0.72, 0.7538], ["O", 0.2102, 0.2406, 0.9296], ["O", 0.4673, 0.1756, 0.7467], ["O", 0.3764, 0.2937, 0.2559], ["O", 0.2038, 0.8299, 0.2387], ["O", 0.1633, 0.2734, 0.1894], ["Nb", 0.9276, 0.4101, 0.6604], ["O", 0.46, 0.848, 0.6614], ["O", 0.7374, 0.886, 0.0102], ["O", 0.3192, 0.4047, 0.0706], ["Nb", 0.5629, 0.2774, 0.8459], ["Nb", 0.0595, 0.1322, 0.7388], ["O", 0.6671, 0.1154, 0.359], ["O", 0.7946, 0.9255, 0.3476], ["O", 0.8854, 0.1235, 0.2346], ["O", 0.1155, 0.4903, 0.0032], ["O", 0.417, 0.4865, 0.4743], ["O", 0.7527, 0.617, 0.2196], ["O", 0.7245, 0.6857, 0.8579], ["Nb", 0.245, 0.1857, 0.3078], ["O", 0.7935, 0.1188, 0.0174], ["Nb", 0.4033, 0.8842, 0.5234], ["Nb", 0.8622, 0.9853, 0.9408], ["O", 0.224, 0.1573, 0.6947], ["Nb", 0.8659, 0.2695, 0.9381], ["O", 0.883, 0.5699, 0.6883], ["Nb", 0.0843, 0.586, 0.4304], ["O", 0.3498, 0.9994, 0.8554], ["O", 0.3637, 0.1464, 0.0503], ["O", 0.4487, 0.9375, 0.3591], ["Nb", 0.5261, 0.4272, 0.5872], ["O", 0.2454, 0.9151, 0.5479], ["O", 0.5403, 0.8654, 0.8621], ["Sc", 0.862, 0.7601, 0.2813], ["O", 0.917, 0.1325, 0.8407], ["O", 0.6451, 0.8039, 0.241], ["O", 0.8738, 0.1302, 0.4661], ["O", 0.5627, 0.6353, 0.3748], ["O", 0.5084, 0.3469, 0.9736], ["O", 0.2231, 0.55, 0.3536], ["O", 0.8137, 0.3409, 0.5873], ["Nb", 0.5072, 0.0857, 0.0694], ["O", 0.6165, 0.4694, 0.1539], ["O", 0.3797, 0.3472, 0.6316], ["Nb", 0.382, 0.5951, 0.3704], ["O", 0.6255, 0.0213, 0.1733], ["O", 0.0005, 0.2814, 0.0148], ["O", 0.9172, 0.5048, 0.1162], ["O", 0.192, 0.9719, 0.0625], ["O", 0.4416, 0.0482, 0.5845], ["O", 0.6482, 0.0251, 0.7123], ["O", 0.3012, 0.0529, 0.2566], ["O", 0.9036, 0.3838, 0.827]]}, "run_times": ["r²SCAN and HSE06 on the channel's crystal in our DFT code (4 atoms): 11 s on 16 vCPUs (Intel Xeon).", "melt and quench of the insulator on the channel with PET-MAD, 10 runs (279 atoms): 1,166 to 1,823 s each on 16 vCPUs (AMD EPYC).", "r²SCAN relaxation of the stack in our DFT code, 10 runs (369 atoms): 502 to 1,402 s each on 16 vCPUs (AMD EPYC, Intel Xeon).", "melt, quench and vibrations of the glass with PET-MAD, on its energy's gradient, 6 runs (102 atoms): 2,711 to 4,503 s each on 4 vCPUs (AMD EPYC).", "r²SCAN relaxation of the glass in our DFT code, 6 runs (102 atoms): 198 to 515 s each on 16 vCPUs (AMD EPYC, Intel Xeon).", "levels of the glass in our DFT code, once with HSE06 and twice with dielectric-dependent PBE0, 6 runs (102 atoms): 291 to 435 s each on 16 vCPUs (AMD EPYC, Intel Xeon)."]}